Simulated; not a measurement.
{"formula": "Nd2MgSnO6", "space_group": "P2_1/c", "property": "Mössbauer parameters", "of": {"nucleus": "119Sn"}, "method": {"name": "r²SCAN", "program": "our DFT code", "known_error": "In our tests its isomer shifts missed 27 measured ones by 0.12 mm/s on average, and its splittings were typically a quarter off, and too large for tin(II)."}, "notes": ["The parameters are for atoms at rest. Velocities are for the γ ray of 23.87 keV. The splitting has the sign of eQVzz, for the excited level's tabulated quadrupole moment Q of −132 mb (Stone, IAEA, INDC(NDS)-0833, 2021).", "The isomer shift is against CaSnO₃ or SnO₂, from the density at the nucleus by a straight line that is fitted to the measured shifts of 27 sites. How well it ranks similar crystals hasn't been tested. Any hyperfine field from the 4f moments of Nd is left out.", "Spin–orbit coupling is left out, which can move the gradients at and beside Sn. In our tests it moved some heavy elements' by next to nothing, and Bi's in Bi₂Se₃ by over half.", "The remaining notes are on the crystal's structure and ground state.", "Nd is calculated as trivalent, with its 4f electrons held in the core, so their moment and levels are left out. Its PAW file is pslibrary's, regenerated with an added f projector that was set by agreement with VASP.", "The gap in r²SCAN is usually too narrow, but the 4f levels that are left out, above all Pr's and Tb's, can really lie inside a wide gap, and make the real one narrower still.", "The ground state's values with spin–orbit coupling are our DFT code's without it, plus the changes that VASP finds in r²SCAN, since our DFT code can't add it with our PAW files that hold 4f electrons in the core."], "structure": {"cell": {"a": 5.538, "b": 5.748, "c": 9.663, "beta": 124.67}, "sites": [["Nd", "4e", 0.2337, 0.056, 0.7494], ["Mg", "2a", 0, 0, 0], ["Sn", "2d", 0.5, 0, 0.5], ["O", "4e", 0.1494, 0.2003, 0.4471], ["O", "4e", 0.2464, 0.7045, 0.4453], ["O", "4e", 0.3533, 0.0347, 0.2514]], "relaxed_in": "r²SCAN", "starting_structure": "a calculated one from the Open Quantum Materials Database"}, "values": {"sites": {"Sn": {"isomer_shift_mm_per_s": 0.13, "quadrupole_splitting_mm_per_s": 0.18, "Vzz_1e21_V_per_m2": -2.04, "asymmetry": 0.69, "Vzz_axis": "at 30° to its shortest bond (to O)"}}}, "ground_state": {"method": "r²SCAN", "program": "our DFT code", "energy_above_hull_meV_per_atom": 0, "magnetic_order_without_4f_moments": "none"}, "notes_on_the_results": {"notes": ["By Löwdin's projections, Sn's valence shell holds 0.80 s and 1.56 p electrons, of which the p orbital along the axis of Vzz holds 0.53 electrons, and the two across it 0.52 each on average. These counts move charge from anions to cations, so they compare only between sites with like neighbours, and to about 0.03 electron. In our tests an imbalance of under 0.2 electron followed the gradient poorly. In a few test crystals an s electron was worth about +3.6 mm/s of shift, and a p electron −0.4."]}, "run_times": {"this_property": ["Our DFT code, r²SCAN single point with electric field gradients (20 atoms, 150 k-points): 10 s on 16 vCPUs (AMD EPYC).", "Our DFT code, r²SCAN single point (20 atoms, 150 k-points): 16 s on 16 vCPUs (AMD EPYC).", "Together these used 6.9 vCPU-minutes."]}}